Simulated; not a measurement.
{"formula": "ErSeF", "space_group": "Pnma", "property": "refractive index and optical absorption", "method": {"name": "r²SCAN by independent particles, moved to HSE06's gap, without excitons, local fields, phonons or spin–orbit coupling", "program": "our DFT code", "known_error": "We have no test with 4f electrons held in the core, and in our tests on 54 other crystals with direct gaps over 1.2 eV, it missed the refractive index measured below the gap by 3% on average."}, "notes": ["The 4f electrons of Er are held in the core, so every transition from or to them is missing, and the real crystal can absorb light below these onsets.", "The onsets share the error of HSE06's gap. In our tests on six semiconductors with 4f electrons in the core, HSE06's gap was narrower than the measured one, mostly an edge of absorption, by 0.35 eV on average and by up to 0.6.", "The remaining notes are on the crystal's structure and ground state.", "A real form can lie above another if it is made at high pressure or temperature. DFT can also misrank two forms, as r²SCAN puts rutile above anatase, and hcp Co above bcc.", "Er is calculated as trivalent, with its 4f electrons held in the core, so their moment and levels are left out. Its PAW file is pslibrary's, regenerated with an added f projector that was set by agreement with VASP.", "The gap in r²SCAN is usually too narrow, but the 4f levels that are left out, above all Pr's and Tb's, can really lie inside a wide gap, and make the real one narrower still."], "caution": "The crystal's structure or ground state is in some doubt; see the notes after the results.", "structure": {"cell": {"a": 9.887, "b": 4.022, "c": 18.625}, "sites": [["Er", "4c", 0.0751, 0.25, 0.0807], ["Er", "4c", 0.0912, 0.25, 0.4163], ["Er", "4c", 0.2586, 0.25, 0.7381], ["Se", "4c", 0.3343, 0.25, 0.0143], ["Se", "4c", 0.335, 0.25, 0.3398], ["Se", "4c", 0.4969, 0.25, 0.8213], ["F", "4c", 0.1864, 0.25, 0.1952], ["F", "4c", 0.3515, 0.25, 0.6287], ["F", "4c", 0.5073, 0.25, 0.5338]], "relaxed_in": "r²SCAN", "starting_structure": "a measured one from the Crystallography Open Database"}, "values": {"refractive_index_at_long_wavelengths": 2.23, "electronic_permittivity": 5.0, "refractive_index_at_589_nm": 2.35, "refractive_index_at_589_nm_by_polarisation": {"along a": 2.44, "along b": 2.28, "along c": 2.33}, "birefringence_at_long_wavelengths": 0.144, "birefringence_at_589_nm": 0.159, "abbe_number": 14, "onset_of_direct_absorption_at_1_per_μm_eV": 3.37, "onset_above_band_gap_eV": 0.47, "onset_of_direct_absorption_at_10_per_μm_eV": 3.93, "direct_absorption_at_589_nm_per_μm": 0, "efficiency_of_an_ideal_solar_cell_0.5_μm_thick_by_direct_absorption_percent": 1.9}, "ground_state": {"method": "r²SCAN", "program": "our DFT code", "energy_above_hull_meV_per_atom": 21, "magnetic_order_without_4f_moments": "none"}, "notes_on_the_results": {"notes": ["Every transition is moved up by 0.45 eV, which makes the least direct gap 2.90 eV, as in HSE06. That is also its band gap.", "The transition across r²SCAN's least direct gap, at Γ, is forbidden or nearly so: its Kane energy 2|p|²/m is under 0.01 eV. The first transition at that point whose mean Kane energy is 1 eV or more lies 0.94 eV higher.", "Direct absorption that is under 1 per μm, but can still matter in a thick piece, begins at the least direct gap of 2.90 eV.", "Some polarisation reaches 1 per μm at 3.34 eV, and at 3.49 eV all of them do, a spread of 0.15 eV. By axis, it is first reached at 3.49 eV along a, 3.35 eV along b and 3.34 eV along c.", "Up to 10 eV, the mean ε₂, smoothed by 0.1 eV, has peaks of 6.6 at 4.4 eV, 5.8 at 5.5 eV and 6.2 at 8.1 eV.", "Sunlight (AM1.5G) offers 2.5 mA/cm² above the band gap of 2.90 eV, of which a film 500 nm thick on a mirror, with no reflection at its front, absorbs 0.8. With only the radiative loss of a perfect absorber with that gap, a film's efficiency would be 1.9%.", "The remaining notes are on the crystal's structure and ground state.", "The crystal's relaxation moved far from the starting structure.", "The crystal lies 21 meV per atom above another structure of this formula, in space group Pnma too but with its atoms arranged differently."]}, "run_times": {"this_property": ["Our DFT code, HSE06 single point with band energies (36 atoms, 18 k-points, bands at 7 k-points): 16 min on 32 vCPUs (AMD EPYC).", "Our DFT code, r²SCAN single point with independent-particle optics (36 atoms, 20 k-points, 10-point k-mesh for the optics, 405 bands, k·p interpolation between the k-points): 6.6 min on 4 vCPUs (AMD EPYC).", "Our DFT code, r²SCAN single point with independent-particle optics (36 atoms, 20 k-points, 1 k-point for the optics, 118 empty bands): 2.5 min on 4 vCPUs (Intel Xeon).", "Together these used 9.3 vCPU-hours."]}}